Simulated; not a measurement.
{"formula": "HgGa4As4Se", "space_group": "R3m", "property": "point defect", "of": {"defect": "Se vacancy"}, "method": {"name": "HSE06 supercell at one k-point, with the atoms held where r²SCAN+rVV10 left them after a search in PBEsol, and corrected for its size", "program": "VASP 6.6.1, with our DFT code for the band gap and the permittivities, our DFT code for the step to the valence-band top, and pydefect 0.10.1 for the correction", "known_error": "Seven anion vacancies' levels were 0.5 eV from measured ones on average. Any check of this hybrid's levels against measurement, here or in the notes, used r²SCAN's step from the supercell's highest filled level to the valence-band top. None was repeated with the hybrid's own step, which is used here. That step is calculated in our DFT code, and is taken to be the same in VASP."}, "notes": ["Charges from +2 to −2 were calculated, in a supercell of 70 atoms whose images lie 10.7 Å apart. There, at one mean-value k-point, away from Γ, VASP relaxed 16 defect structures with PBEsol, and then, with r²SCAN+rVV10, the best at each charge that the defect held. A relaxation stops, often at its first step in the second functional, once it is predicted to gain under 4 meV more in the first or 8 meV in the second, and that gain is counted. One that runs out of steps may have up to 50 meV left. The size correction (after Kumagai and Oba) uses a static permittivity of 14.7 to 15.8 by axis.", "Only the nearest neighbours are listed, so longer bonds may be left out.", "The remaining notes are on the crystal's structure and ground state.", "Without spin–orbit coupling, a narrow gap in r²SCAN+rVV10 of a compound of Sb, Te, Hg or Tl can be too wide as well as too narrow.", "With spin–orbit coupling a gap in r²SCAN+rVV10 is usually too narrow, so it needn't be nearer the real one than the gap without."], "caution": "Some of these results are doubtful; see the notes after them.", "structure": {"cell": {"a": 4.026, "c": 50.365}, "sites": [["Hg", "3a", 0, 0, 0], ["Ga", "3a", 0, 0, 0.1949], ["Ga", "3a", 0, 0, 0.3992], ["Ga", "3a", 0, 0, 0.5925], ["Ga", "3a", 0, 0, 0.7971], ["As", "3a", 0, 0, 0.0503], ["As", "3a", 0, 0, 0.2436], ["As", "3a", 0, 0, 0.4479], ["As", "3a", 0, 0, 0.8457], ["Se", "3a", 0, 0, 0.6402]], "relaxed_in": "r²SCAN+rVV10", "starting_structure": "a calculated one, made by putting other elements into a structure from the Materials Project or the Crystallography Open Database and relaxing it with the learned potential PET-OMat"}, "values": {"host_band_gap_eV": 0.98, "stable_charges": [2, 0, -1, -2], "transition_levels": [{"charges": "+2/0", "above_valence_band_eV": 0.17, "below_conduction_band_eV": 0.81}, {"charges": "0/-1", "above_valence_band_eV": 0.89, "below_conduction_band_eV": 0.1}, {"charges": "-1/-2", "above_valence_band_eV": 0.98, "below_conduction_band_eV": 0.0}]}, "ground_state": {"method": "r²SCAN+rVV10", "program": "our DFT code", "energy_above_hull_meV_per_atom": 17, "magnetic_order": "none"}, "notes_on_the_results": {"notes": ["VASP then ran HSE06 on five of the defect's structures and on the perfect cell, with the atoms held. Those are the states that were stable in r²SCAN or might become so, and the hybrid hasn't tested any other charge. The valence-band top is the perfect cell's highest level, moved by HSE06's own step from its k-point to the true top, and the gap of 1.0 eV is HSE06's by our DFT code. These values leave out spin–orbit coupling, which narrows the ground state's gap by 0.11 eV. The step from the perfect cell's highest filled level to the valence-band top is 0.22 eV, by two HSE06 runs in our DFT code on r²SCAN+rVV10's structures: the perfect supercell at its one k-point, and the crystal's own cell on a k-mesh. Having only one k-point shifts that level, usually downwards through the exact exchange, and counting the step from it cancels that error.", "As the Fermi level rises through the gap, the defect's charge goes from +2 to 0, then −1, then −2. (+2/0) lies 0.17 eV above the valence-band top and 0.81 eV below the conduction-band bottom. It takes more than one electron at once (negative U), and there the charge +1 lies 0.53 eV higher. (0/−1) lies 0.89 eV above the valence-band top and 0.10 eV below the conduction-band bottom. (−1/−2) lies 0.98 eV above the valence-band top and 0.00 eV below the conduction-band bottom.", "Counting from the valence-band top, the study from r²SCAN+rVV10's energies, in the same gap, has (0/−1) at 0.74 eV; (−1/−2) at 0.87 eV.", "At a charge of +2, its nearest Ga (at first 2.40 Å away) moves about 0.45 Å outwards, and its 3 nearest Hg (at first 2.68 Å away) move about 0.3 Å outwards. At a charge of 0, one Hg atom nearby moves 1.4 Å towards the site, and then has 2 Se at 2.83 Å, 2 Hg at 2.92 Å, 1 Ga at 2.98 Å and 1 As at 3.22 Å. At a charge of −1, with one unpaired electron, one Hg atom nearby moves 1.6 Å towards the site, and then has 1 Ga at 2.71 Å, 2 Se at 2.82 Å and 2 Hg at 2.89 to 2.92 Å. At a charge of −2, one Hg atom nearby moves 1.8 Å towards the site, and then has 1 Ga at 2.52 Å, 2 Se at 2.85 Å and 2 Hg at 2.93 to 2.95 Å.", "That near the valence-band top, and at so high a charge, (+2/0) may not lie in the gap at all, given the error of the correction for the cell's size. That near the conduction-band bottom, and at so high a charge, (−1/−2) may not lie in the gap at all, given the error of the correction for the cell's size.", "The charge −1 is stable by only 0.04 eV, which is within this method's error, so it may not be stable at all."]}, "run_times": {"this_property": ["Our DFT code, r²SCAN single point, 2 runs (10 atoms): 11 s (49 k-points) and 15 s (196 k-points) on 4 vCPUs (AMD EPYC).", "Our DFT code, r²SCAN single point with band energies (10 atoms, 121 k-points, bands at 88 k-points): 20 s on 16 vCPUs (AMD EPYC).", "Our DFT code, r²SCAN single point with band energies (10 atoms, 121 k-points, bands at 3 k-points): 15 s on 4 vCPUs (AMD EPYC).", "Our DFT code, HSE06 single point (10 atoms, 100 k-points): 1.9 min on 16 vCPUs (AMD EPYC).", "Our DFT code, r²SCAN single point with band energies (10 atoms, 100 k-points, bands at 4 k-points): 12 s on 4 vCPUs (AMD EPYC).", "Our DFT code, r²SCAN DFPT Γ-point phonons, permittivity and Born charges with their ground state (10 atoms, 196 k-points, further k-points of its own for the field's response): 3.1 min on 16 vCPUs (AMD EPYC).", "pydefect, finite-size charge corrections, 23 runs: 2 to 7 s each on 4 vCPUs, summing to 64 s.", "Our DFT code, HSE06 single point of the perfect supercell for the step to the valence-band top (70 atoms, 1 k-point): 23 s on 16 vCPUs (Intel Xeon).", "Our DFT code, HSE06 single point with band edges for the step to the valence-band top (10 atoms, 98 k-points): 19 s on 16 vCPUs (Intel Xeon).", "Its runs, timed or not, include those on the perfect crystal, and the semilocal search for the defect's structures."]}}